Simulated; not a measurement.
{"formula": "ScAu2Al", "space_group": "Fm-3m", "property": "electron–phonon coupling and superconductivity", "method": {"name": "Harmonic phonons and their coupling to the electrons by linear response in r²SCAN, without spin–orbit coupling, and then the isotropic Eliashberg equations, with an assumed μ* of 0.13, the conventional value (arXiv:cond-mat/9604124), which we take at the phonons' root mean square energy", "program": "dft", "known_error": "In our tests on 39 superconductors it gave 0.3 to 5.5 times the measured transition temperature, and typically 1.3 times, on 20 its λ was typically 1.5 times the value inferred from experiment, and a few metals that hardly superconduct, or don't, got transitions of up to 12 K."}, "notes": ["The mesh of phonons stands for a supercell 14 Å wide. The electrons' smearing of 0.4 eV, with which the phonons were calculated, can hide a weak charge-density wave. For the sums over the Fermi surface, the phonons and their coupling were interpolated onto a much denser mesh.", "Our own script gets the gap at 0 K, which is Δ and not 2Δ, from the isotropic transition by Mitrović's fit, the coherence length from that gap, and the penetration depth from λ and the plasma energy, as means over directions for a crystal without defects."], "caution": "Some of these results are doubtful; see the notes after them.", "values": {"electron_phonon_coupling_lambda": 1.37, "lambda_by_the_element_that_moves": {"Sc": 0.12, "Au": 1.16, "Al": 0.08}, "three_lowest_branches_share_of_lambda_percent": 77, "most_strongly_coupled_share_of_the_zone_that_gives_half_of_lambda_percent": 35, "superconducting_temperature_K": 4.9, "superconducting_temperature_at_other_mu_star_K": {"0.10": 5.6, "0.16": 4.3}, "superconducting_temperature_anisotropic_K": 5.1, "superconducting_temperature_by_mcmillans_formula_K": 5.0, "superconducting_temperature_by_allen_and_dynes_formula_K": 5.5, "superconducting_gap_meV": 0.88, "gap_spread_percent": 45, "london_penetration_depth_nm": 48, "coherence_length_nm": 75, "sommerfeld_coefficient_with_phonon_enhancement_mJ_per_K2_per_mol_of_formula_units": 10, "states_of_both_spins_at_fermi_level_per_eV_per_atom": 0.47, "plasma_energy_eV": 6.3, "root_mean_square_fermi_speed_1e6_m_per_s": 0.75, "coupling_weighted_logarithmic_mean_phonon_energy_meV": 4.6, "coupling_weighted_root_mean_square_phonon_energy_meV": 9.4, "lambda_times_mean_square_phonon_energy_meV2": 120, "phonon_energy_below_which_half_of_lambda_lies_meV": 3.6, "highest_phonon_energy_meV": 33}, "measured": ["The measured superconducting critical temperature is 4.95 K, from the heat capacity, on a polycrystal (Kačmarčík et al., arXiv:2609.21845, 2026).", "The measured Sommerfeld coefficient is about 10 mJ/K² per mole of formula units, below about 0.9 K, from the heat capacity, on a polycrystal (Kačmarčík et al., arXiv:2609.21845, 2026).", "A measured coefficient includes the enhancement of the electrons' mass by phonons and by spin fluctuations.", "Measured: Sommerfeld coefficient 2.5 mJ/(K² mol of atoms) (roughly, below about 0.9 K, from the heat capacity, on a polycrystal).", "Measured: electron–phonon coupling constant 0.77 (by McMillan's formula, inverted McMillan formula from Tc and the Debye temperature)."], "structure": {"cell": {"a": 6.549}, "sites": [["Sc", "4a", 0, 0, 0], ["Au", "8c", 0.25, 0.25, 0.25], ["Al", "4b", 0.5, 0.5, 0.5]], "relaxed_in": "r²SCAN", "starting_structure": "a calculated one from the Materials Project"}, "ground_state": {"method": "r²SCAN", "program": "dft", "energy_above_hull_meV_per_atom": 30, "magnetic_order": "none"}, "notes_on_the_results": {"notes": ["The density of states is averaged over much less than 0.1 eV, and a mean over that range differs from it.", "Phonons under 3.6 meV give half of λ. Phonons this soft may be real, or too soft. In our test, r²SCAN gave Cd such phonons, and over twice its measured λ.", "The anisotropic transition temperature is from equations that let the gap vary over the Fermi surface, and follow the density of states away from the Fermi level. At a quarter of that temperature, the middle 90% of the states at the Fermi level have gaps of 0.68 to 1.09 meV, a spread of 45% of their mean.", "With an eighth of the points on the mesh for the Fermi surface, λ comes out within 1%, and the transition within 0.1 K. The full mesh's density of states is within 3% of the converged one. The phonons' own mesh wasn't refined. The phonons were calculated directly at none of the wavevectors that would double the primitive cell, so an instability there could be missed.", "Its λ is over 1.3, and one so large is often overstated. In our test, three compounds with one got about two to four times the λ that measurements give. Spin–orbit coupling is left out, which may matter with Au."]}, "run_times": {"this_property": ["r²SCAN single point (4 atoms, 5×5×5 k-mesh): 3 s on 4 vCPUs (Intel Xeon).", "r²SCAN relaxation, 2 runs (4 atoms, 2 steps): 8 s (8×8×8 k-mesh) and 13 s (14×14×14 k-mesh) on 4 vCPUs.", "r²SCAN DFPT electron–phonon coupling with its ground state, Boltzmann resistivity and Eliashberg equations (4 atoms, 9×9×9 k-mesh, 3×3×3 q-mesh, 22×22×22 fine k- and q-mesh): 6.3 min on 16 vCPUs (AMD EPYC).", "Together these used 1.7 vCPU-hours."]}}